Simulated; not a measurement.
{"formula": "Ag2Bi2PdO6", "space_group": "C2/m", "property": "Bader charges", "method": {"name": "r²SCAN, with Bader's analysis of the density", "program": "our DFT code", "known_error": "In our tests on over 100 crystals, our DFT code's and VASP's mean charges of an element differed by 0.01 e in the median, and by about 0.3 e at most, in perchlorates, where our DFT code's match a calculation with all the electrons."}, "notes": ["A Bader charge is not an oxidation state: in a salt it's usually smaller, and in an alloy it also counts how the atoms share the space.", "Our own script averages the atoms' charges, and gives any maximum of the density on a bond between two like atoms of a non-metal or metalloid to those atoms.", "The values leave out spin–orbit coupling.", "The remaining notes are on the crystal's structure and ground state.", "r²SCAN puts Cu's and Ag's filled d levels too high, so such a compound's gap is typically 0.8 to 1.5 eV too narrow, and can close."], "values": {"mean_charges_e": {"Ag": 0.57, "Bi": 1.91, "Pd": 1.46, "O": -1.07}, "mean_basin_volumes_Å3": {"Ag": 26.4, "Bi": 19.8, "Pd": 11.1, "O": 14.2}}, "structure": {"cell": {"a": 5.729, "b": 10.833, "c": 6.19, "beta": 94.27}, "sites": [["Ag", "4g", 0, 0.1335, 0], ["Bi", "4h", 0, 0.3434, 0.5], ["Pd", "2c", 0, 0, 0.5], ["O", "4i", 0.3211, 0, 0.6614], ["O", "8j", 0.1304, 0.136, 0.3197]], "relaxed_in": "r²SCAN", "starting_structure": "a calculated one from the Alexandria database"}, "ground_state": {"method": "r²SCAN", "program": "our DFT code", "energy_above_hull_meV_per_atom": 140, "magnetic_order": "none"}, "run_times": {"this_property": ["Our DFT code, r²SCAN single point with Bader charges (11 atoms, 240 k-points): 25 s on 4 vCPUs (AMD EPYC)."]}}